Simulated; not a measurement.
{"formula": "Rb3CeSm3Se8", "space_group": "R-3m", "property": "refractive index and optical absorption", "method": {"name": "r²SCAN+rVV10 by independent particles, moved to HSE06's gap, without excitons, local fields, phonons or spin–orbit coupling", "program": "our DFT code", "known_error": "We have no test with 4f electrons held in the core, and in our tests on 54 other crystals with direct gaps over 1.2 eV, it missed the refractive index measured below the gap by 3% on average."}, "notes": ["The 4f electrons of Sm are held in the core, so every transition from or to them is missing, and the real crystal can absorb light below these onsets. r²SCAN+rVV10 misplaces the f levels of Ce, so the transitions from or to them are unreliable.", "The onsets share the error of HSE06's gap. In our three tests on gaps that end in an empty f level, HSE06 without spin–orbit coupling lay 0 to 1.1 eV above the measured optical gap.", "The remaining notes are on the crystal's structure and ground state.", "Sm is calculated as trivalent, with its 4f electrons held in the core, so their moment and levels are left out. Its PAW file is pslibrary's, regenerated with an added f projector that was set by agreement with VASP.", "r²SCAN leaves the 4f electron of trivalent Ce at the Fermi level, which can make an insulator a metal. A partly filled 4f shell has several states in r²SCAN, and a calculation can end in one that is up to 0.1 eV per atom above the lowest. Sm's empty 4f level may really lie below the conduction band, and narrow the gap."], "caution": "Some of these results are doubtful; see the notes after them.", "values": {"refractive_index_at_long_wavelengths": 2.27, "electronic_permittivity": 5.15, "refractive_index_at_589_nm": 2.52, "refractive_index_at_589_nm_by_polarisation": {"across c": 2.64, "along c": 2.26}, "birefringence_at_long_wavelengths": 0.206, "birefringence_at_589_nm": 0.382, "abbe_number": null, "onset_of_direct_absorption_at_1_per_μm_eV": 2.34, "onset_above_band_gap_eV": 0.35, "onset_of_direct_absorption_at_10_per_μm_eV": 2.6, "direct_absorption_at_589_nm_per_μm": 0.081, "efficiency_of_an_ideal_solar_cell_0.5_μm_thick_by_direct_absorption_percent": 14.7}, "structure": {"cell": {"a": 8.483, "c": 23.999}, "sites": [["Rb", "9d", 0.5, 0, 0.5], ["Ce", "3a", 0, 0, 0], ["Sm", "9e", 0.5, 0, 0], ["Se", "6c", 0, 0, 0.2666], ["Se", "18h", 0.1638, 0.8362, 0.0652]], "relaxed_in": "r²SCAN+rVV10", "starting_structure": "a calculated one from the Alexandria database"}, "ground_state": {"method": "r²SCAN+rVV10", "program": "our DFT code", "energy_above_hull_meV_per_atom": 29, "magnetic_order_without_the_4f_moments_of_Sm": "none"}, "notes_on_the_results": {"notes": ["Every transition is moved up by 0.96 eV, which makes the least direct gap 2.06 eV, as in HSE06. The band gap in HSE06 is 1.99 eV, and without phonons nothing is absorbed between the two.", "The transition across r²SCAN+rVV10's least direct gap, at Γ, is forbidden or nearly so: its Kane energy 2|p|²/m is under 0.01 eV. The first transition at that point whose mean Kane energy is 1 eV or more lies 1.70 eV higher.", "Some polarisation reaches 1 per μm at 2.32 eV, and at 2.44 eV all of them do, a spread of 0.11 eV. By axis, it is first reached at 2.32 eV across c and 2.44 eV along c.", "Up to 9 eV, the mean ε₂, smoothed by 0.1 eV, has peaks of 2.6 at 2.9 eV, 7.2 at 4.5 eV and 8.2 at 7.2 eV.", "Light of 589 nm lies above the direct gap, so the index there is the real part of a complex one, which we haven't tested and which can change fast with the wavelength. The mean index rises by 0.3089 from 656 to 486 nm, for an Abbe number of 4.9, which doesn't count, since the crystal absorbs at or near those wavelengths.", "Sunlight (AM1.5G) offers 14.8 mA/cm² above the band gap of 1.99 eV, of which a film 500 nm thick on a mirror, with no reflection at its front, absorbs 9.5 by direct transitions. With only the radiative loss of a perfect absorber with that gap, a film's efficiency would be 14.7%.", "The remaining notes are on the crystal's structure and ground state.", "At its size, the gap in r²SCAN+rVV10 is typically 20 to 40% too narrow, by our tests, and can be under half the real one.", "Its Ce comes out tetravalent, with no moment, which is doubtful in a compound without N, O, F or Cl: in our tests Ce was trivalent in all 30 such compounds that had a gap and a measured structure, though most of their formulas ask for that. So the real crystal, if it exists, may have moments on Ce, and then a narrower gap or none, whatever the method's usual error."]}, "run_times": {"this_property": ["Our DFT code, HSE06 single point with band energies (15 atoms, 50 k-points, bands at 2 k-points): 7.0 min on 16 vCPUs (Intel Xeon).", "Our DFT code, r²SCAN+rVV10 single point with independent-particle optics (15 atoms, 50 k-points, 213 bands, k·p interpolation between the k-points): 3.1 min on 4 vCPUs (Intel Xeon).", "Our DFT code, r²SCAN+rVV10 single point with independent-particle optics (15 atoms, 50 k-points, 1 k-point for the optics, 52 empty bands): 2.1 min on 4 vCPUs (Intel Xeon).", "Together these used 2.2 vCPU-hours."]}}